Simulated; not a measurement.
{"formula": "C8H11N4NaO8", "space_group": "P-1", "property": "effective masses", "method": {"name": "r²SCAN+rVV10 without spin–orbit coupling or phonons, as the bare bands' conductivity masses, averaged over each edge's carriers at 300 K", "program": "The DFT code and BoltzTraP2 26.3.1"}, "notes": ["A carrier's mass is the harmonic mean over directions.", "The distance to the next band is the least at one k-point, among the states within 0.1 eV of the edge.", "A density-of-states mass gives the effective density of states at 300 K, and can lie under the conductivity mass where a band isn't parabolic.", "Values are capped at 50 mₑ. A heavier mass is only rough, and the interpolation's noise can make it far too light.", "Coordinates of k are in the reciprocal axes of the conventional cell.", "The remaining notes are on the crystal's structure and ground state.", "The gap in r²SCAN+rVV10 is typically 20 to 30% too narrow, by our tests."], "caution": "Some of these results are doubtful; see the notes after them.", "values": {"electron_mass_mₑ": 12, "electron_masses_by_direction_mₑ": {"along a": 4.5, "at 11° from c": 33, "at 2° from the normal to the ac plane": "over 50"}, "electron_density_of_states_mass_mₑ": 9.9, "effective_density_of_conduction_states_at_300_K_per_cm3": 7.8e+20, "conduction_bottom_at": "zone-boundary point k = (0.5, 0, 0.5)", "distance_to_the_next_conduction_band_eV": 0.11, "hole_mass_mₑ": 21, "hole_masses_by_direction_mₑ": {"along a": 7.3, "at 6° from the normal to the ac plane": "over 50", "at 11° from c": "over 50"}, "hole_density_of_states_mass_mₑ": 12, "effective_density_of_valence_states_at_300_K_per_cm3": 1e+21, "valence_top_at": "Γ", "distance_to_the_next_valence_band_eV": 0.07}, "structure": {"cell": {"a": 6.199, "b": 9.848, "c": 10.273, "alpha": 69.93, "beta": 80.61, "gamma": 80.77}, "sites": [["Na", "2i", 0.1722, 0.3441, 0.0928], ["C", "2i", 0.1961, 0.1296, 0.8928], ["C", "2i", 0.2325, 0.697, 0.4566], ["C", "2i", 0.2343, 0.5458, 0.5192], ["C", "2i", 0.2728, 0.7575, 0.3116], ["C", "2i", 0.2857, 0.0984, 0.665], ["C", "2i", 0.3107, 0.516, 0.2898], ["C", "2i", 0.3252, 0.9379, 0.7338], ["C", "2i", 0.3541, 0.8897, 0.8845], ["O", "2i", 0.1242, 0.1375, 0.3027], ["O", "2i", 0.1195, 0.2083, 0.9622], ["O", "2i", 0.1953, 0.5513, 0.8815], ["O", "2i", 0.2028, 0.4773, 0.6484], ["O", "2i", 0.2782, 0.8919, 0.2422], ["O", "2i", 0.3066, 0.1544, 0.5374], ["O", "2i", 0.3441, 0.4362, 0.2169], ["O", "2i", 0.441, 0.7683, 0.9461], ["N", "2i", 0.2169, 0.1815, 0.7493], ["N", "2i", 0.2696, 0.9854, 0.9546], ["N", "2i", 0.2741, 0.4628, 0.4311], ["N", "2i", 0.3101, 0.6629, 0.2347], ["H", "2i", 0.1723, 0.1412, 0.3864], ["H", "2i", 0.1842, 0.0413, 0.2954], ["H", "2i", 0.2019, 0.5289, 0.7947], ["H", "2i", 0.1948, 0.2953, 0.7054], ["H", "2i", 0.1776, 0.8921, 0.7259], ["H", "2i", 0.2022, 0.7661, 0.5212], ["H", "2i", 0.2723, 0.9509, 0.0626], ["H", "2i", 0.2792, 0.3518, 0.4731], ["H", "2i", 0.335, 0.5873, 0.8739], ["H", "2i", 0.3505, 0.7031, 0.1287], ["H", "2i", 0.4625, 0.8908, 0.6761]], "relaxed_in": "r²SCAN+rVV10", "starting_structure": "a measured one from the Crystallography Open Database"}, "ground_state": {"method": "r²SCAN+rVV10", "program": "dft", "energy_above_hull_meV_per_atom": 78, "magnetic_order": "none"}, "notes_on_the_results": {"notes": ["Electrons, whose edge lies at the zone-boundary point k = (0.5, 0, 0.5): 4.47 mₑ along a, 33.1 at 11° from c and 140 at 2° from the normal to the ac plane, with a harmonic mean of 11.5. Their density-of-states mass, with all bands and valleys, is 9.92 mₑ. At the edge's own wavevector, the next band lies 0.28 eV higher. Among the states within 0.1 eV of the edge, that vertical distance falls to about 0.11 eV.", "Holes, whose edge lies at Γ: 7.30 mₑ along a, 330 at 6° from the normal to the ac plane and 1100 at 11° from c, with a harmonic mean of 21.3. Their density-of-states mass, with all bands and valleys, is 12.0 mₑ. At the edge's own wavevector, the next band lies 0.26 eV lower. Among the states within 0.1 eV of the edge, that vertical distance falls to about 0.07 eV.", "The remaining notes are on the crystal's structure and ground state.", "Its volume ends 5% smaller than in the measured structure from which it began. The calculation leaves out thermal and zero-point expansion."], "on_the_method": {"known_error": "We have no test on bands as narrow as its electrons' and holes', whose masses depend strongly on the functional, and whose real carriers often hop as small polarons."}}, "run_times": {"this_property": ["r²SCAN+rVV10 single point with band energies, 5 runs (64 atoms, 24 k-points): from 12 s (bands at 1 k-point) to 70 s (bands at 320 k-points) on 16 vCPUs (AMD EPYC), summing to 3.6 min.", "BoltzTraP2, band interpolation and Boltzmann transport (64 atoms, 4 bands, 312 irreducible k-points): 3 s on 4 vCPUs (AMD EPYC).", "Together these used 58 vCPU-minutes."]}}